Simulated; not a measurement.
{"material": "amorphous Ga₀.₆Nb₀.₄O₁.₉ on GaN", "family": "amorphous insulators on GaN and silicon carbide", "design": {"channel": "GaN", "host": "Ga", "guest": "Nb", "share": 0.4, "nitrogen": 0}, "what": "one periodic stack of amorphous Ga₀.₆Nb₀.₄O₁.₉ and GaN(0001), with two interfaces", "formula": "Ga144Nb16H18N120O85", "method": "Quenched from the melt with the learned potential PET-MAD, and partly relaxed in r²SCAN with the channel's inner planes held. The barriers use this stack's line-up, HSE06 edges for the channel, and dielectric-dependent PBE0 edges for the vibrating glass. The channel is two mirrored halves, whose backs are capped with hydrogen and face each other across a gap.", "check_against_measurements": {"summary": "Barriers for holes were compared with 18 photoemission values from three groups, mostly of simple oxides on GaN. A change of insulator within one group's values was 0.63 eV off, against 1.03 eV for predicting no change, but among the metal oxides alone it was hardly better than predicting no change. Barriers for electrons failed the same check (1.6 eV off, no better than no change), and oxynitrides, the interface's own dipole and the other properties are unchecked.", "properties": {"barrier for holes": {"bar": "missed, with an error in a change of 0.63 eV, where 0.5 was allowed and predicting no change gives 1.03", "least_change_taken_as_resolved": "0.65 eV"}}, "failed": {"barrier for electrons": "an error in a change of 1.63 eV, against a bar of 0.50 and 1.60 for predicting no change"}}, "known_limit": "Against 12 measured cases on GaN and SiC, ten of this method's conduction edges were within about 0.8 eV, as often high as low. MgO's was about 3 eV too low, and that of an oxide of Al and Ti 1.5 eV too high. So a change in the barrier for electrons between insulators was no better than predicting none.", "caveats": ["By our own rule, a cell is partly crystallised if its cations' strongest Bragg peak is over half a perfect crystal's. Glassy ones have 0.15 to 0.4 of it, and some lie between.", "The hybrid's gaps of these glasses can miss those of real films by about 2 eV either way. Silica's is 9.9 eV against a measured 8.9 (Afanas'ev and Stesmans, 2000), and MgO's barriers on GaN are 2.3 eV for holes and 0.1 for electrons, against a measured 1.2 and 2.8 (Supardan and colleagues, 2019)."], "against_photoemission": "This very pair wasn't compared. In the check's Ga₂O₃ on GaN, the insulator's conduction edge over the channel's valence edge is 0.38 eV below one group's measured value, and the barrier for holes is within 0.1 eV of one group's measured value. This design may miss by another amount.", "quench_ps": 13.8, "partly_crystallised": false, "strongest_bragg_peak_of_the_cations": 0.275, "barriers_ev": {"electrons": 0.935, "holes": 1.584}, "r2scan_gap_at_one_k_point_ev": 2.163, "largest_force_left_ev_angstrom": 0.141, "structure_from_learned_potential": {"lattice_angstrom": [[9.567, 5.524, 0.0], [-9.567, 5.524, 0.0], [0.0, 0.0, 47.643]], "sites_fractional": [["Ga", 0.0066, 0.5031, 0.5861], ["Ga", 0.1681, 0.834, 0.5855], ["Ga", 0.9994, 0.998, 0.5891], ["Ga", 0.1654, 0.3347, 0.5895], ["Ga", 0.3377, 0.6682, 0.5901], ["Ga", 0.334, 0.167, 0.5852], ["Ga", 0.4968, 0.4972, 0.5889], ["Ga", 0.6706, 0.8304, 0.5888], ["Ga", 0.4973, 0.9975, 0.5902], ["Ga", 0.666, 0.3359, 0.5901], ["Ga", 0.8377, 0.663, 0.5887], ["Ga", 0.8345, 0.1744, 0.5883], ["N", 0.1749, 0.6707, 0.5742], ["N", 0.3346, 0.0003, 0.5739], ["N", 0.1634, 0.1668, 0.5756], ["N", 0.332, 0.5005, 0.5756], ["N", 0.505, 0.8332, 0.5762], ["N", 0.501, 0.3345, 0.5745], ["N", 0.6678, 0.6612, 0.5758], ["N", 0.8346, 0.0039, 0.5767], ["N", 0.6632, 0.1671, 0.5766], ["N", 0.8351, 0.4968, 0.5752], ["N", 0.9986, 0.8328, 0.5743], ["N", 0.0028, 0.335, 0.5739], ["Ga", 0.1686, 0.6672, 0.5337], ["Ga", 0.3342, 1.0, 0.5336], ["Ga", 0.1655, 0.1669, 0.5344], ["Ga", 0.3329, 0.5002, 0.5347], ["Ga", 0.5004, 0.8332, 0.535], ["Ga", 0.501, 0.3343, 0.5341], ["Ga", 0.6666, 0.6654, 0.5347], ["Ga", 0.8336, 0.0007, 0.5349], ["Ga", 0.6656, 0.1668, 0.5352], ["Ga", 0.8329, 0.4992, 0.5343], ["Ga", 0.9993, 0.8332, 0.5339], ["Ga", 0.0007, 0.3333, 0.5338], ["N", 0.0, 0.5, 0.521], ["N", 0.1667, 0.8333, 0.521], ["N", 0.0, 0.0, 0.521], ["N", 0.1667, 0.3333, 0.521], ["N", 0.3333, 0.6667, 0.521], ["N", 0.3333, 0.1667, 0.521], ["N", 0.5, 0.5, 0.521], ["N", 0.6667, 0.8333, 0.521], ["N", 0.5, 0.0, 0.521], ["N", 0.6667, 0.3333, 0.521], ["N", 0.8333, 0.6667, 0.521], ["N", 0.8333, 0.1667, 0.521], ["Ga", 0.0, 0.5, 0.4799], ["Ga", 0.1667, 0.8333, 0.4799], ["Ga", 0.0, 0.0, 0.4799], ["Ga", 0.1667, 0.3333, 0.4799], ["Ga", 0.3333, 0.6667, 0.4799], ["Ga", 0.3333, 0.1667, 0.4799], ["Ga", 0.5, 0.5, 0.4799], ["Ga", 0.6667, 0.8333, 0.4799], ["Ga", 0.5, 0.0, 0.4799], ["Ga", 0.6667, 0.3333, 0.4799], ["Ga", 0.8333, 0.6667, 0.4799], ["Ga", 0.8333, 0.1667, 0.4799], ["N", 0.1667, 0.6667, 0.4664], ["N", 0.3333, 1.0, 0.4664], ["N", 0.1667, 0.1667, 0.4664], ["N", 0.3333, 0.5, 0.4664], ["N", 0.5, 0.8333, 0.4664], ["N", 0.5, 0.3333, 0.4664], ["N", 0.6667, 0.6667, 0.4664], ["N", 0.8333, 1.0, 0.4664], ["N", 0.6667, 0.1667, 0.4664], ["N", 0.8333, 0.5, 0.4664], ["N", 0.0, 0.8333, 0.4664], ["N", 1.0, 0.3333, 0.4664], ["Ga", 0.1667, 0.6667, 0.4254], ["Ga", 0.3333, 1.0, 0.4254], ["Ga", 0.1667, 0.1667, 0.4254], ["Ga", 0.3333, 0.5, 0.4254], ["Ga", 0.5, 0.8333, 0.4254], ["Ga", 0.5, 0.3333, 0.4254], ["Ga", 0.6667, 0.6667, 0.4254], ["Ga", 0.8333, 1.0, 0.4254], ["Ga", 0.6667, 0.1667, 0.4254], ["Ga", 0.8333, 0.5, 0.4254], ["Ga", 0.0, 0.8333, 0.4254], ["Ga", 1.0, 0.3333, 0.4254], ["N", 0.0, 0.5, 0.4119], ["N", 0.1667, 0.8333, 0.4119], ["N", 0.0, 0.0, 0.4119], ["N", 0.1667, 0.3333, 0.4119], ["N", 0.3333, 0.6667, 0.4119], ["N", 0.3333, 0.1667, 0.4119], ["N", 0.5, 0.5, 0.4119], ["N", 0.6667, 0.8333, 0.4119], ["N", 0.5, 0.0, 0.4119], ["N", 0.6667, 0.3333, 0.4119], ["N", 0.8333, 0.6667, 0.4119], ["N", 0.8333, 0.1667, 0.4119], ["Ga", 0.0, 0.5, 0.3709], ["Ga", 0.1667, 0.8333, 0.3709], ["Ga", 0.0, 0.0, 0.3709], ["Ga", 0.1667, 0.3333, 0.3709], ["Ga", 0.3333, 0.6667, 0.3709], ["Ga", 0.3333, 0.1667, 0.3709], ["Ga", 0.5, 0.5, 0.3709], ["Ga", 0.6667, 0.8333, 0.3709], ["Ga", 0.5, 0.0, 0.3709], ["Ga", 0.6667, 0.3333, 0.3709], ["Ga", 0.8333, 0.6667, 0.3709], ["Ga", 0.8333, 0.1667, 0.3709], ["N", 0.1667, 0.6667, 0.3574], ["N", 0.3333, 1.0, 0.3574], ["N", 0.1667, 0.1667, 0.3574], ["N", 0.3333, 0.5, 0.3574], ["N", 0.5, 0.8333, 0.3574], ["N", 0.5, 0.3333, 0.3574], ["N", 0.6667, 0.6667, 0.3574], ["N", 0.8333, 1.0, 0.3574], ["N", 0.6667, 0.1667, 0.3574], ["N", 0.8333, 0.5, 0.3574], ["N", 0.0, 0.8333, 0.3574], ["N", 1.0, 0.3333, 0.3574], ["H", 0.3333, 1.0, 0.336], ["H", 0.1667, 0.1667, 0.336], ["H", 0.3333, 0.5, 0.336], ["H", 0.5, 0.8333, 0.336], ["H", 0.6667, 0.6667, 0.336], ["H", 0.6667, 0.1667, 0.336], ["H", 0.8333, 0.5, 0.336], ["H", 0.0, 0.8333, 0.336], ["H", 1.0, 0.3333, 0.336], ["Ga", 0.9999, 0.5005, 0.0007], ["Ga", 0.1672, 0.8335, 0.0003], ["Ga", 0.0003, 0.9986, 0.0011], ["Ga", 0.1699, 0.338, 0.9989], ["Ga", 0.3308, 0.6668, 0.0011], ["Ga", 0.3335, 0.167, 0.0004], ["Ga", 0.4988, 0.4984, 0.0015], ["Ga", 0.6668, 0.8337, 0.9998], ["Ga", 0.4992, 0.9994, 0.9995], ["Ga", 0.6648, 0.334, 0.9996], ["Ga", 0.8315, 0.6675, 0.9983], ["Ga", 0.8327, 0.1639, 0.9996], ["N", 0.1655, 0.6672, 0.0145], ["N", 0.3336, 0.9999, 0.0137], ["N", 0.1666, 0.1681, 0.013], ["N", 0.3351, 0.5032, 0.0143], ["N", 0.5008, 0.8343, 0.0135], ["N", 0.499, 0.3323, 0.0144], ["N", 0.667, 0.6673, 0.0134], ["N", 0.8329, 0.9986, 0.0137], ["N", 0.6665, 0.1671, 0.0124], ["N", 0.8315, 0.501, 0.0126], ["N", 0.9988, 0.8299, 0.0136], ["N", 0.9979, 0.3318, 0.0128], ["Ga", 0.1667, 0.667, 0.0548], ["Ga", 0.3335, 0.9999, 0.0544], ["Ga", 0.167, 0.1673, 0.0541], ["Ga", 0.3335, 0.5004, 0.0547], ["Ga", 0.5003, 0.8335, 0.0543], ["Ga", 0.4999, 0.333, 0.0548], ["Ga", 0.6673, 0.6671, 0.0542], ["Ga", 0.8331, 0.9996, 0.0544], ["Ga", 0.6666, 0.1667, 0.0539], ["Ga", 0.833, 0.5006, 0.0539], ["Ga", 0.9997, 0.8322, 0.0543], ["Ga", 0.9999, 0.333, 0.0539], ["N", 0.0, 0.5, 0.0679], ["N", 0.1667, 0.8333, 0.0679], ["N", 0.0, 0.0, 0.0679], ["N", 0.1667, 0.3333, 0.0679], ["N", 0.3333, 0.6667, 0.0679], ["N", 0.3333, 0.1667, 0.0679], ["N", 0.5, 0.5, 0.0679], ["N", 0.6667, 0.8333, 0.0679], ["N", 0.5, 0.0, 0.0679], ["N", 0.6667, 0.3333, 0.0679], ["N", 0.8333, 0.6667, 0.0679], ["N", 0.8333, 0.1667, 0.0679], ["Ga", 0.0, 0.5, 0.109], ["Ga", 0.1667, 0.8333, 0.109], ["Ga", 0.0, 0.0, 0.109], ["Ga", 0.1667, 0.3333, 0.109], ["Ga", 0.3333, 0.6667, 0.109], ["Ga", 0.3333, 0.1667, 0.109], ["Ga", 0.5, 0.5, 0.109], ["Ga", 0.6667, 0.8333, 0.109], ["Ga", 0.5, 0.0, 0.109], ["Ga", 0.6667, 0.3333, 0.109], ["Ga", 0.8333, 0.6667, 0.109], ["Ga", 0.8333, 0.1667, 0.109], ["N", 0.1667, 0.6667, 0.1225], ["N", 0.3333, 1.0, 0.1225], ["N", 0.1667, 0.1667, 0.1225], ["N", 0.3333, 0.5, 0.1225], ["N", 0.5, 0.8333, 0.1225], ["N", 0.5, 0.3333, 0.1225], ["N", 0.6667, 0.6667, 0.1225], ["N", 0.8333, 1.0, 0.1225], ["N", 0.6667, 0.1667, 0.1225], ["N", 0.8333, 0.5, 0.1225], ["N", 0.0, 0.8333, 0.1225], ["N", 1.0, 0.3333, 0.1225], ["Ga", 0.1667, 0.6667, 0.1635], ["Ga", 0.3333, 1.0, 0.1635], ["Ga", 0.1667, 0.1667, 0.1635], ["Ga", 0.3333, 0.5, 0.1635], ["Ga", 0.5, 0.8333, 0.1635], ["Ga", 0.5, 0.3333, 0.1635], ["Ga", 0.6667, 0.6667, 0.1635], ["Ga", 0.8333, 1.0, 0.1635], ["Ga", 0.6667, 0.1667, 0.1635], ["Ga", 0.8333, 0.5, 0.1635], ["Ga", 0.0, 0.8333, 0.1635], ["Ga", 1.0, 0.3333, 0.1635], ["N", 0.0, 0.5, 0.177], ["N", 0.1667, 0.8333, 0.177], ["N", 0.0, 0.0, 0.177], ["N", 0.1667, 0.3333, 0.177], ["N", 0.3333, 0.6667, 0.177], ["N", 0.3333, 0.1667, 0.177], ["N", 0.5, 0.5, 0.177], ["N", 0.6667, 0.8333, 0.177], ["N", 0.5, 0.0, 0.177], ["N", 0.6667, 0.3333, 0.177], ["N", 0.8333, 0.6667, 0.177], ["N", 0.8333, 0.1667, 0.177], ["Ga", 0.0, 0.5, 0.2181], ["Ga", 0.1667, 0.8333, 0.2181], ["Ga", 0.0, 0.0, 0.2181], ["Ga", 0.1667, 0.3333, 0.2181], ["Ga", 0.3333, 0.6667, 0.2181], ["Ga", 0.3333, 0.1667, 0.2181], ["Ga", 0.5, 0.5, 0.2181], ["Ga", 0.6667, 0.8333, 0.2181], ["Ga", 0.5, 0.0, 0.2181], ["Ga", 0.6667, 0.3333, 0.2181], ["Ga", 0.8333, 0.6667, 0.2181], ["Ga", 0.8333, 0.1667, 0.2181], ["N", 0.1667, 0.6667, 0.2315], ["N", 0.3333, 1.0, 0.2315], ["N", 0.1667, 0.1667, 0.2315], ["N", 0.3333, 0.5, 0.2315], ["N", 0.5, 0.8333, 0.2315], ["N", 0.5, 0.3333, 0.2315], ["N", 0.6667, 0.6667, 0.2315], ["N", 0.8333, 1.0, 0.2315], ["N", 0.6667, 0.1667, 0.2315], ["N", 0.8333, 0.5, 0.2315], ["N", 0.0, 0.8333, 0.2315], ["N", 1.0, 0.3333, 0.2315], ["H", 0.3333, 1.0, 0.2529], ["H", 0.1667, 0.1667, 0.2529], ["H", 0.3333, 0.5, 0.2529], ["H", 0.5, 0.8333, 0.2529], ["H", 0.6667, 0.6667, 0.2529], ["H", 0.6667, 0.1667, 0.2529], ["H", 0.8333, 0.5, 0.2529], ["H", 0.0, 0.8333, 0.2529], ["H", 1.0, 0.3333, 0.2529], ["O", 0.0176, 0.5362, 0.9629], ["Nb", 0.8406, 0.0459, 0.9297], ["Nb", 0.5326, 0.6329, 0.7626], ["O", 0.3941, 0.9677, 0.7152], ["Ga", 0.1896, 0.1739, 0.9128], ["O", 0.9892, 0.9704, 0.9631], ["O", 0.1818, 0.781, 0.8502], ["O", 0.8508, 0.8084, 0.8147], ["O", 0.6399, 0.367, 0.6275], ["O", 0.4514, 0.4646, 0.6267], ["O", 0.1671, 0.2286, 0.7681], ["O", 0.5629, 0.7704, 0.7877], ["O", 0.3445, 0.3412, 0.9203], ["Ga", 0.9158, 0.7733, 0.7442], ["Ga", 0.0108, 0.5224, 0.8075], ["O", 0.5211, 0.8802, 0.6807], ["Ga", 0.4051, 0.8362, 0.6507], ["O", 0.5492, 0.2968, 0.8007], ["Nb", 0.6798, 0.0427, 0.8717], ["Nb", 0.7003, 0.4275, 0.7703], ["O", 0.3319, 0.3412, 0.6728], ["Nb", 0.9835, 0.8437, 0.9353], ["O", 0.3203, 0.3258, 0.8207], ["O", 0.8158, 0.1488, 0.8994], ["O", 0.0069, 0.9705, 0.6284], ["O", 0.1761, 0.4958, 0.6713], ["O", 0.4883, 0.9742, 0.8726], ["Ga", 0.6633, 0.535, 0.876], ["O", 0.9845, 0.9369, 0.7673], ["O", 0.6166, 0.5373, 0.786], ["Ga", 0.7304, 0.4604, 0.6609], ["Ga", 0.305, 0.4785, 0.9358], ["Ga", 0.4444, 0.1017, 0.7436], ["O", 0.5089, 0.491, 0.9629], ["O", 0.1506, 0.3535, 0.6283], ["O", 0.0202, 0.7046, 0.9177], ["O", 0.3632, 0.6722, 0.6296], ["O", 0.0476, 0.1283, 0.8169], ["O", 0.0953, 0.875, 0.7277], ["Ga", 0.3562, 0.9295, 0.8467], ["Nb", 0.5456, 0.9145, 0.7188], ["Ga", 0.6304, 0.6448, 0.7029], ["O", 0.0271, 0.6991, 0.8024], ["O", 0.1696, 0.8436, 0.9611], ["O", 0.8188, 0.6884, 0.9589], ["Ga", 0.4312, 0.3329, 0.7043], ["Nb", 0.1785, 0.129, 0.8413], ["Ga", 0.2181, 0.9058, 0.6985], ["O", 0.3346, 0.178, 0.7257], ["O", 0.0016, 0.7888, 0.6706], ["O", 0.4661, 0.1667, 0.9164], ["O", 0.1854, 0.5353, 0.9167], ["O", 0.7352, 0.0355, 0.7191], ["O", 0.0246, 0.1561, 0.9233], ["O", 0.3331, 0.0849, 0.8366], ["O", 0.4686, 0.9753, 0.8128], ["Nb", 0.1507, 0.0869, 0.7466], ["Nb", 0.5114, 0.3241, 0.9363], ["O", 0.8751, 0.6643, 0.6271], ["O", 0.6216, 0.388, 0.8517], ["Ga", 0.5985, 0.9568, 0.7898], ["O", 0.7416, 0.7471, 0.7332], ["O", 0.5349, 0.9979, 0.7569], ["O", 0.4723, 0.9817, 0.6275], ["O", 0.4815, 0.9755, 0.9606], ["Nb", 0.3386, 0.5076, 0.6565], ["O", 0.1794, 0.2024, 0.8747], ["Ga", 0.8919, 0.0726, 0.7003], ["Nb", 0.0019, 0.7422, 0.8391], ["Nb", 0.0549, 0.676, 0.6515], ["Ga", 0.6385, 0.6519, 0.9434], ["O", 0.7153, 0.8115, 0.6257], ["O", 0.7336, 0.1915, 0.8468], ["O", 0.8292, 0.6897, 0.8639], ["O", 0.567, 0.5861, 0.8473], ["O", 0.629, 0.9239, 0.9118], ["O", 0.9322, 0.5231, 0.8437], ["Nb", 0.9985, 0.3562, 0.6509], ["Nb", 0.8403, 0.8067, 0.6507], ["O", 0.3098, 0.0593, 0.7717], ["O", 0.3237, 0.1616, 0.6238], ["O", 0.4727, 0.6467, 0.9252], ["O", 0.1875, 0.3676, 0.9622], ["O", 0.8435, 0.5821, 0.7521], ["O", 0.2289, 0.7702, 0.6723], ["Ga", 0.3281, 0.0028, 0.9401], ["O", 0.816, 0.1253, 0.9614], ["O", 0.8168, 0.4, 0.7971], ["O", 0.3592, 0.5037, 0.772], ["O", 0.164, 0.8361, 0.6244], ["O", 0.1693, 0.9992, 0.9193], ["O", 0.9443, 0.2261, 0.6784], ["O", 0.9065, 0.4831, 0.6672], ["O", 0.8344, 0.9134, 0.6793], ["Ga", 0.1821, 0.0032, 0.6414], ["O", 0.2518, 0.0463, 0.6753], ["O", 0.0498, 0.5406, 0.6238], ["O", 0.3184, 0.6829, 0.9625], ["O", 0.5245, 0.4915, 0.726], ["O", 0.8534, 0.8691, 0.9154], ["O", 0.5598, 0.3322, 0.6781], ["Ga", 0.7616, 0.3611, 0.8372], ["O", 0.4842, 0.6239, 0.6789], ["Nb", 0.142, 0.6507, 0.9363], ["Ga", 0.4214, 0.1107, 0.8023], ["Ga", 0.899, 0.9781, 0.7977], ["O", 0.3268, 0.8346, 0.9195], ["O", 0.6318, 0.5095, 0.9135], ["Ga", 0.454, 0.3089, 0.6448], ["O", 0.7104, 0.9107, 0.8539], ["O", 0.0671, 0.9359, 0.8486], ["O", 0.4991, 0.7357, 0.7318], ["O", 0.6514, 0.8219, 0.9604], ["O", 0.116, 0.4495, 0.8021], ["O", 0.6095, 0.2819, 0.7454], ["O", 0.7835, 0.0443, 0.7921], ["Ga", 0.2149, 0.3676, 0.7947], ["Ga", 0.5165, 0.4271, 0.8227], ["O", 0.8641, 0.2431, 0.6247], ["Nb", 0.477, 0.8245, 0.936], ["Ga", 0.7254, 0.7615, 0.8427], ["O", 0.7276, 0.6245, 0.6726], ["O", 0.3569, 0.1651, 0.9621], ["O", 0.0486, 0.1042, 0.7184], ["O", 0.6471, 0.3387, 0.9611]]}, "structure_after_r2scan": {"lattice_angstrom": [[9.567, 5.524, 0.0], [-9.567, 5.524, 0.0], [0.0, 0.0, 47.643]], "sites_fractional": [["Ga", 0.0056, 0.5033, 0.5863], ["Ga", 0.1671, 0.8334, 0.5858], ["Ga", 0.9987, 0.9976, 0.5892], ["Ga", 0.1641, 0.3349, 0.5897], ["Ga", 0.337, 0.6682, 0.5901], ["Ga", 0.3332, 0.167, 0.5855], ["Ga", 0.4955, 0.4971, 0.589], ["Ga", 0.6697, 0.8307, 0.589], ["Ga", 0.4965, 0.9973, 0.5905], ["Ga", 0.6649, 0.3361, 0.59], ["Ga", 0.8362, 0.6627, 0.589], ["Ga", 0.8336, 0.1743, 0.5886], ["N", 0.1742, 0.6707, 0.5743], ["N", 0.3337, 0.0001, 0.5742], ["N", 0.1627, 0.167, 0.5759], ["N", 0.3309, 0.5004, 0.5757], ["N", 0.5043, 0.8332, 0.5763], ["N", 0.4998, 0.3345, 0.5746], ["N", 0.6668, 0.6614, 0.576], ["N", 0.8343, 0.0041, 0.5769], ["N", 0.6624, 0.1671, 0.5767], ["N", 0.8342, 0.497, 0.5753], ["N", 0.9977, 0.8324, 0.5745], ["N", 0.0019, 0.3353, 0.5741], ["Ga", 0.1686, 0.6673, 0.5338], ["Ga", 0.3342, 1.0, 0.5338], ["Ga", 0.1654, 0.1671, 0.5345], ["Ga", 0.3327, 0.5002, 0.5348], ["Ga", 0.5003, 0.8333, 0.535], ["Ga", 0.5008, 0.3343, 0.5341], ["Ga", 0.6665, 0.6654, 0.5348], ["Ga", 0.8336, 0.0008, 0.535], ["Ga", 0.6655, 0.1667, 0.5352], ["Ga", 0.8329, 0.4993, 0.5344], ["Ga", 0.9992, 0.8331, 0.534], ["Ga", 0.0007, 0.3334, 0.5339], ["N", 0.0, 0.5, 0.521], ["N", 0.1667, 0.8333, 0.521], ["N", 0.0, 0.0, 0.521], ["N", 0.1667, 0.3333, 0.521], ["N", 0.3333, 0.6667, 0.521], ["N", 0.3333, 0.1667, 0.521], ["N", 0.5, 0.5, 0.521], ["N", 0.6667, 0.8333, 0.521], ["N", 0.5, 0.0, 0.521], ["N", 0.6667, 0.3333, 0.521], ["N", 0.8333, 0.6667, 0.521], ["N", 0.8333, 0.1667, 0.521], ["Ga", 0.0, 0.5, 0.4799], ["Ga", 0.1667, 0.8333, 0.4799], ["Ga", 0.0, 0.0, 0.4799], ["Ga", 0.1667, 0.3333, 0.4799], ["Ga", 0.3333, 0.6667, 0.4799], ["Ga", 0.3333, 0.1667, 0.4799], ["Ga", 0.5, 0.5, 0.4799], ["Ga", 0.6667, 0.8333, 0.4799], ["Ga", 0.5, 0.0, 0.4799], ["Ga", 0.6667, 0.3333, 0.4799], ["Ga", 0.8333, 0.6667, 0.4799], ["Ga", 0.8333, 0.1667, 0.4799], ["N", 0.1667, 0.6667, 0.4664], ["N", 0.3333, 1.0, 0.4664], ["N", 0.1667, 0.1667, 0.4664], ["N", 0.3333, 0.5, 0.4664], ["N", 0.5, 0.8333, 0.4664], ["N", 0.5, 0.3333, 0.4664], ["N", 0.6667, 0.6667, 0.4664], ["N", 0.8333, 1.0, 0.4664], ["N", 0.6667, 0.1667, 0.4664], ["N", 0.8333, 0.5, 0.4664], ["N", 0.0, 0.8333, 0.4664], ["N", 1.0, 0.3333, 0.4664], ["Ga", 0.1667, 0.6667, 0.4254], ["Ga", 0.3333, 1.0, 0.4254], ["Ga", 0.1667, 0.1667, 0.4254], ["Ga", 0.3333, 0.5, 0.4254], ["Ga", 0.5, 0.8333, 0.4254], ["Ga", 0.5, 0.3333, 0.4254], ["Ga", 0.6667, 0.6667, 0.4254], ["Ga", 0.8333, 1.0, 0.4254], ["Ga", 0.6667, 0.1667, 0.4254], ["Ga", 0.8333, 0.5, 0.4254], ["Ga", 0.0, 0.8333, 0.4254], ["Ga", 1.0, 0.3333, 0.4254], ["N", 0.0, 0.5, 0.4119], ["N", 0.1667, 0.8333, 0.4119], ["N", 0.0, 0.0, 0.4119], ["N", 0.1667, 0.3333, 0.4119], ["N", 0.3333, 0.6667, 0.4119], ["N", 0.3333, 0.1667, 0.4119], ["N", 0.5, 0.5, 0.4119], ["N", 0.6667, 0.8333, 0.4119], ["N", 0.5, 0.0, 0.4119], ["N", 0.6667, 0.3333, 0.4119], ["N", 0.8333, 0.6667, 0.4119], ["N", 0.8333, 0.1667, 0.4119], ["Ga", 0.0, 0.5, 0.3709], ["Ga", 0.1667, 0.8333, 0.3709], ["Ga", 0.0, 0.0, 0.3709], ["Ga", 0.1667, 0.3333, 0.3709], ["Ga", 0.3333, 0.6667, 0.3709], ["Ga", 0.3333, 0.1667, 0.3709], ["Ga", 0.5, 0.5, 0.3709], ["Ga", 0.6667, 0.8333, 0.3709], ["Ga", 0.5, 0.0, 0.3709], ["Ga", 0.6667, 0.3333, 0.3709], ["Ga", 0.8333, 0.6667, 0.3709], ["Ga", 0.8333, 0.1667, 0.3709], ["N", 0.1667, 0.6667, 0.3574], ["N", 0.3333, 1.0, 0.3574], ["N", 0.1667, 0.1667, 0.3574], ["N", 0.3333, 0.5, 0.3574], ["N", 0.5, 0.8333, 0.3574], ["N", 0.5, 0.3333, 0.3574], ["N", 0.6667, 0.6667, 0.3574], ["N", 0.8333, 1.0, 0.3574], ["N", 0.6667, 0.1667, 0.3574], ["N", 0.8333, 0.5, 0.3574], ["N", 0.0, 0.8333, 0.3574], ["N", 1.0, 0.3333, 0.3574], ["H", 0.3333, 1.0, 0.336], ["H", 0.1667, 0.1667, 0.336], ["H", 0.3333, 0.5, 0.336], ["H", 0.5, 0.8333, 0.336], ["H", 0.6667, 0.6667, 0.336], ["H", 0.6667, 0.1667, 0.336], ["H", 0.8333, 0.5, 0.336], ["H", 0.0, 0.8333, 0.336], ["H", 1.0, 0.3333, 0.336], ["Ga", 0.0004, 0.5012, 0.0008], ["Ga", 0.1673, 0.8338, 0.0006], ["Ga", 0.0012, 0.9995, 0.0014], ["Ga", 0.1707, 0.3388, 0.9989], ["Ga", 0.3314, 0.6675, 0.0012], ["Ga", 0.3341, 0.1675, 0.0005], ["Ga", 0.4989, 0.4978, 0.0019], ["Ga", 0.6653, 0.8326, 0.0004], ["Ga", 0.4994, 0.9993, 0.9998], ["Ga", 0.6657, 0.3342, 0.9999], ["Ga", 0.8317, 0.6683, 0.9987], ["Ga", 0.8333, 0.1637, 0.9992], ["N", 0.166, 0.6677, 0.0145], ["N", 0.3338, 0.0002, 0.0137], ["N", 0.1674, 0.169, 0.0131], ["N", 0.3357, 0.5038, 0.0143], ["N", 0.5003, 0.8345, 0.0138], ["N", 0.4998, 0.332, 0.0145], ["N", 0.6671, 0.667, 0.0136], ["N", 0.8329, 0.9984, 0.0136], ["N", 0.6675, 0.167, 0.0124], ["N", 0.8321, 0.5018, 0.0126], ["N", 0.9992, 0.8305, 0.0137], ["N", 0.9984, 0.332, 0.0126], ["Ga", 0.1667, 0.6671, 0.0549], ["Ga", 0.3335, 0.0, 0.0544], ["Ga", 0.1672, 0.1676, 0.0541], ["Ga", 0.3335, 0.5005, 0.0547], ["Ga", 0.5001, 0.8335, 0.0545], ["Ga", 0.5, 0.3329, 0.0549], ["Ga", 0.6672, 0.667, 0.0544], ["Ga", 0.8331, 0.9998, 0.0544], ["Ga", 0.6668, 0.1667, 0.0539], ["Ga", 0.833, 0.5007, 0.054], ["Ga", 0.9996, 0.8322, 0.0544], ["Ga", 0.9999, 0.3329, 0.0539], ["N", 0.0, 0.5, 0.0679], ["N", 0.1667, 0.8333, 0.0679], ["N", 0.0, 0.0, 0.0679], ["N", 0.1667, 0.3333, 0.0679], ["N", 0.3333, 0.6667, 0.0679], ["N", 0.3333, 0.1667, 0.0679], ["N", 0.5, 0.5, 0.0679], ["N", 0.6667, 0.8333, 0.0679], ["N", 0.5, 0.0, 0.0679], ["N", 0.6667, 0.3333, 0.0679], ["N", 0.8333, 0.6667, 0.0679], ["N", 0.8333, 0.1667, 0.0679], ["Ga", 0.0, 0.5, 0.109], ["Ga", 0.1667, 0.8333, 0.109], ["Ga", 0.0, 0.0, 0.109], ["Ga", 0.1667, 0.3333, 0.109], ["Ga", 0.3333, 0.6667, 0.109], ["Ga", 0.3333, 0.1667, 0.109], ["Ga", 0.5, 0.5, 0.109], ["Ga", 0.6667, 0.8333, 0.109], ["Ga", 0.5, 0.0, 0.109], ["Ga", 0.6667, 0.3333, 0.109], ["Ga", 0.8333, 0.6667, 0.109], ["Ga", 0.8333, 0.1667, 0.109], ["N", 0.1667, 0.6667, 0.1225], ["N", 0.3333, 1.0, 0.1225], ["N", 0.1667, 0.1667, 0.1225], ["N", 0.3333, 0.5, 0.1225], ["N", 0.5, 0.8333, 0.1225], ["N", 0.5, 0.3333, 0.1225], ["N", 0.6667, 0.6667, 0.1225], ["N", 0.8333, 1.0, 0.1225], ["N", 0.6667, 0.1667, 0.1225], ["N", 0.8333, 0.5, 0.1225], ["N", 0.0, 0.8333, 0.1225], ["N", 1.0, 0.3333, 0.1225], ["Ga", 0.1667, 0.6667, 0.1635], ["Ga", 0.3333, 1.0, 0.1635], ["Ga", 0.1667, 0.1667, 0.1635], ["Ga", 0.3333, 0.5, 0.1635], ["Ga", 0.5, 0.8333, 0.1635], ["Ga", 0.5, 0.3333, 0.1635], ["Ga", 0.6667, 0.6667, 0.1635], ["Ga", 0.8333, 1.0, 0.1635], ["Ga", 0.6667, 0.1667, 0.1635], ["Ga", 0.8333, 0.5, 0.1635], ["Ga", 0.0, 0.8333, 0.1635], ["Ga", 1.0, 0.3333, 0.1635], ["N", 0.0, 0.5, 0.177], ["N", 0.1667, 0.8333, 0.177], ["N", 0.0, 0.0, 0.177], ["N", 0.1667, 0.3333, 0.177], ["N", 0.3333, 0.6667, 0.177], ["N", 0.3333, 0.1667, 0.177], ["N", 0.5, 0.5, 0.177], ["N", 0.6667, 0.8333, 0.177], ["N", 0.5, 0.0, 0.177], ["N", 0.6667, 0.3333, 0.177], ["N", 0.8333, 0.6667, 0.177], ["N", 0.8333, 0.1667, 0.177], ["Ga", 0.0, 0.5, 0.2181], ["Ga", 0.1667, 0.8333, 0.2181], ["Ga", 0.0, 0.0, 0.2181], ["Ga", 0.1667, 0.3333, 0.2181], ["Ga", 0.3333, 0.6667, 0.2181], ["Ga", 0.3333, 0.1667, 0.2181], ["Ga", 0.5, 0.5, 0.2181], ["Ga", 0.6667, 0.8333, 0.2181], ["Ga", 0.5, 0.0, 0.2181], ["Ga", 0.6667, 0.3333, 0.2181], ["Ga", 0.8333, 0.6667, 0.2181], ["Ga", 0.8333, 0.1667, 0.2181], ["N", 0.1667, 0.6667, 0.2315], ["N", 0.3333, 1.0, 0.2315], ["N", 0.1667, 0.1667, 0.2315], ["N", 0.3333, 0.5, 0.2315], ["N", 0.5, 0.8333, 0.2315], ["N", 0.5, 0.3333, 0.2315], ["N", 0.6667, 0.6667, 0.2315], ["N", 0.8333, 1.0, 0.2315], ["N", 0.6667, 0.1667, 0.2315], ["N", 0.8333, 0.5, 0.2315], ["N", 0.0, 0.8333, 0.2315], ["N", 1.0, 0.3333, 0.2315], ["H", 0.3333, 1.0, 0.2529], ["H", 0.1667, 0.1667, 0.2529], ["H", 0.3333, 0.5, 0.2529], ["H", 0.5, 0.8333, 0.2529], ["H", 0.6667, 0.6667, 0.2529], ["H", 0.6667, 0.1667, 0.2529], ["H", 0.8333, 0.5, 0.2529], ["H", 0.0, 0.8333, 0.2529], ["H", 1.0, 0.3333, 0.2529], ["O", 0.019, 0.5381, 0.9631], ["Nb", 0.8476, 0.0547, 0.9283], ["Nb", 0.5231, 0.6185, 0.7628], ["O", 0.395, 0.9688, 0.716], ["Ga", 0.1953, 0.175, 0.9128], ["O", 0.9945, 0.974, 0.9634], ["O", 0.1718, 0.7656, 0.8517], ["O", 0.8492, 0.7975, 0.815], ["O", 0.6372, 0.3652, 0.6275], ["O", 0.449, 0.4638, 0.6269], ["O", 0.1607, 0.2239, 0.7682], ["O", 0.5589, 0.7561, 0.7883], ["O", 0.3482, 0.3438, 0.9197], ["Ga", 0.9163, 0.7719, 0.7433], ["Ga", 0.0058, 0.5076, 0.8096], ["O", 0.5174, 0.8769, 0.6817], ["Ga", 0.4053, 0.8351, 0.6511], ["O", 0.571, 0.2874, 0.8054], ["Nb", 0.674, 0.0342, 0.8715], ["Nb", 0.7073, 0.4262, 0.7701], ["O", 0.326, 0.3381, 0.6729], ["Nb", 0.9852, 0.8468, 0.9357], ["O", 0.3218, 0.3124, 0.8201], ["O", 0.8191, 0.15, 0.8975], ["O", 0.0054, 0.9688, 0.6287], ["O", 0.1718, 0.4971, 0.6713], ["O", 0.481, 0.9588, 0.8732], ["Ga", 0.6607, 0.5305, 0.8768], ["O", 0.9854, 0.9314, 0.7675], ["O", 0.6059, 0.5165, 0.7861], ["Ga", 0.7287, 0.4656, 0.66], ["Ga", 0.3041, 0.4781, 0.9351], ["Ga", 0.4435, 0.1002, 0.7447], ["O", 0.5102, 0.4875, 0.9634], ["O", 0.1477, 0.3543, 0.6285], ["O", 0.0207, 0.7069, 0.9181], ["O", 0.3617, 0.6713, 0.6298], ["O", 0.0491, 0.1213, 0.8167], ["O", 0.0979, 0.8749, 0.7279], ["Ga", 0.348, 0.9121, 0.8473], ["Nb", 0.5442, 0.9121, 0.7197], ["Ga", 0.6243, 0.6448, 0.7032], ["O", 0.0257, 0.6865, 0.8034], ["O", 0.1703, 0.8438, 0.9613], ["O", 0.8201, 0.6923, 0.9592], ["Ga", 0.4263, 0.33, 0.7042], ["Nb", 0.1778, 0.1165, 0.8414], ["Ga", 0.2211, 0.9068, 0.6987], ["O", 0.3326, 0.1762, 0.7262], ["O", 0.9996, 0.7887, 0.6706], ["O", 0.4673, 0.1661, 0.917], ["O", 0.1864, 0.5374, 0.9169], ["O", 0.7332, 0.0354, 0.7199], ["O", 0.0323, 0.1636, 0.9232], ["O", 0.332, 0.0718, 0.8375], ["O", 0.461, 0.9564, 0.8134], ["Nb", 0.1479, 0.0848, 0.7464], ["Nb", 0.5148, 0.3249, 0.9367], ["O", 0.8681, 0.6604, 0.6276], ["O", 0.6084, 0.3768, 0.8546], ["Ga", 0.5933, 0.9414, 0.7904], ["O", 0.7418, 0.7426, 0.7328], ["O", 0.5318, 0.9912, 0.758], ["O", 0.4713, 0.9804, 0.6279], ["O", 0.4825, 0.975, 0.961], ["Nb", 0.333, 0.5045, 0.6564], ["O", 0.1809, 0.1938, 0.8744], ["Ga", 0.8888, 0.0738, 0.7004], ["Nb", 0.994, 0.7289, 0.8395], ["Nb", 0.0536, 0.676, 0.652], ["Ga", 0.6368, 0.6497, 0.944], ["O", 0.7127, 0.8135, 0.626], ["O", 0.7181, 0.1779, 0.846], ["O", 0.8263, 0.6857, 0.8652], ["O", 0.5659, 0.5807, 0.8472], ["O", 0.6325, 0.9276, 0.9125], ["O", 0.9057, 0.5056, 0.8426], ["Nb", 0.9942, 0.3569, 0.651], ["Nb", 0.8375, 0.8079, 0.6508], ["O", 0.3162, 0.066, 0.7734], ["O", 0.3223, 0.1607, 0.6241], ["O", 0.4732, 0.6464, 0.9251], ["O", 0.1915, 0.3683, 0.9622], ["O", 0.8434, 0.5806, 0.7514], ["O", 0.2284, 0.7703, 0.6728], ["Ga", 0.3306, 0.003, 0.9404], ["O", 0.8181, 0.1257, 0.9608], ["O", 0.8245, 0.3914, 0.794], ["O", 0.3501, 0.4951, 0.773], ["O", 0.1615, 0.8351, 0.6247], ["O", 0.1715, 0.9999, 0.9196], ["O", 0.943, 0.2291, 0.679], ["O", 0.9035, 0.4846, 0.6674], ["O", 0.8333, 0.9156, 0.6793], ["Ga", 0.1812, 0.0027, 0.6416], ["O", 0.251, 0.0464, 0.6756], ["O", 0.0462, 0.5405, 0.624], ["O", 0.3191, 0.6832, 0.9626], ["O", 0.5157, 0.4895, 0.726], ["O", 0.8588, 0.8791, 0.9157], ["O", 0.5588, 0.3368, 0.6782], ["Ga", 0.7328, 0.3406, 0.8344], ["O", 0.4762, 0.6205, 0.6793], ["Nb", 0.1421, 0.6526, 0.9364], ["Ga", 0.4274, 0.1026, 0.8039], ["Ga", 0.8994, 0.9695, 0.7982], ["O", 0.3273, 0.8359, 0.9201], ["O", 0.6346, 0.5109, 0.9145], ["Ga", 0.452, 0.309, 0.645], ["O", 0.708, 0.904, 0.8541], ["O", 0.0638, 0.9257, 0.8482], ["O", 0.5011, 0.7332, 0.7326], ["O", 0.6406, 0.8127, 0.9615], ["O", 0.1224, 0.4444, 0.8083], ["O", 0.6066, 0.2793, 0.7462], ["O", 0.7788, 0.0299, 0.793], ["Ga", 0.2086, 0.3547, 0.7965], ["Ga", 0.5144, 0.4184, 0.8241], ["O", 0.861, 0.2399, 0.6252], ["Nb", 0.4781, 0.8237, 0.9363], ["Ga", 0.7241, 0.7556, 0.8431], ["O", 0.7242, 0.6272, 0.6728], ["O", 0.3577, 0.1657, 0.9622], ["O", 0.0438, 0.1013, 0.7187], ["O", 0.6495, 0.3376, 0.9614]]}, "definitions": "The barrier for holes is the channel's valence edge less the insulator's, and that for electrons is the insulator's conduction edge less the channel's. By our own rule, the glass's valence edge passes over one filled level for every 20 anions, which in oxides usually puts it 0.2 to 0.7 eV under the highest, and with nitrogen can put it further. Its conduction edge passes over up to as many empty levels that are spread over fewer than ten atoms.", "run_times": ["r²SCAN and HSE06 on the channel's crystal (4 atoms): 11 s on 16 vCPUs (Intel Xeon).", "melt, quench and vibrations of the glass with PET-MAD, 6 runs (110 atoms): 2,118 to 2,703 s each on 4 vCPUs (AMD EPYC).", "r²SCAN relaxation of the glass in the DFT code, 6 runs (110 atoms): 186 to 774 s each on 16 vCPUs (AMD EPYC, Intel Xeon).", "levels of the glass in the DFT code, once with HSE06 and twice with dielectric-dependent PBE0, 6 runs (110 atoms): 382 to 676 s each on 16 vCPUs (AMD EPYC, Intel Xeon).", "melt and quench of the insulator on the channel with PET-MAD, 10 runs (293 atoms): 808 to 1,729 s each on 16 vCPUs (AMD EPYC, Intel Xeon).", "r²SCAN relaxation of the stack in the DFT code, 10 runs (383 atoms): 372 to 898 s each on 16 vCPUs (AMD EPYC, Intel Xeon)."]}